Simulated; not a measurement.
{"formula": "Cs2Rb3Br5", "space_group": "C2/m", "property": "point defect", "of": {"defect": "Ho on Rb's site", "site": ["Rb", "2a", 0, 0, 0]}, "method": {"name": "HSE06 supercell at one k-point, with the atoms held where r²SCAN+rVV10 left them after a search in PBEsol, and corrected for its size, with the 4f electrons of Ho held in the core, as many as Ho³⁺ has", "program": "VASP 6.6.1, with our DFT code for the band gap and the permittivities, and pydefect 0.10.1 for the correction", "known_error": "This sort of defect wasn't checked systematically, but donors' levels deeper than 0.1 eV were 0.3 eV from measured ones on average, and anion vacancies' 0.5 eV; any level at which the 4f shell of Ho gains or loses an electron is missing, and so is any charge that needs one."}, "notes": ["Charges from +2 to 0 were calculated, in a supercell of 50 atoms whose images lie 12.7 Å apart. There, at one mean-value k-point, away from Γ, VASP relaxed eleven defect structures with PBEsol, and then, with r²SCAN+rVV10, the best at each charge that the defect held. A relaxation stops, often at its first step in the second functional, once it is predicted to gain under 4 meV more in the first or 8 meV in the second, and that gain is counted. One that runs out of steps may have up to 50 meV left. The size correction (after Kumagai and Oba) uses a static permittivity of 4.7 to 5.9 by axis. Of two sites it is on the one that is lowest at a charge of +2, by 0.44 eV in PBEsol. Its other charges were started only there, and on another site its levels may differ.", "The 4f electrons of Ho are held in the core, so any band edge, level or trapping that they would bring is left out.", "Only the nearest neighbours are listed, so longer bonds may be left out.", "The remaining notes are on the crystal's structure and ground state.", "The gap of a halide in r²SCAN+rVV10 is typically 25 to 35% too narrow, by our tests."], "caution": "Some of these results are doubtful; see the notes after them.", "structure": {"cell": {"a": 17.857, "b": 4.737, "c": 12.73, "beta": 126.7}, "sites": [["Cs", "4i", 0.17, 0, 0.7689], ["Rb", "2a", 0, 0, 0], ["Rb", "4i", 0.3864, 0, 0.6265], ["Br", "2d", 0, 0.5, 0.5], ["Br", "4i", 0.2076, 0, 0.3034], ["Br", "4i", 0.4027, 0, 0.0834]], "relaxed_in": "r²SCAN+rVV10", "starting_structure": "a calculated one from the Alexandria database"}, "values": {"host_band_gap_eV": 5.2, "stable_charges": [2, 1, 0], "further_charges_may_be_stable": true, "transition_levels": [{"charges": "+2/+1", "above_valence_band_eV": 4.35, "below_conduction_band_eV": 0.85}, {"charges": "+1/0", "above_valence_band_eV": null, "below_conduction_band_eV": null}]}, "ground_state": {"method": "r²SCAN+rVV10", "program": "our DFT code", "energy_above_hull_meV_per_atom": 54, "magnetic_order": "none"}, "notes_on_the_results": {"notes": ["VASP then ran HSE06 on two of the defect's structures and on the perfect cell, with the atoms held. Those are the states that were stable in r²SCAN or might become so, and the hybrid hasn't tested any other charge. The valence-band top is the perfect cell's highest level, moved by r²SCAN's step from its k-point to the true top, and the gap of 5.2 eV is HSE06's by our DFT code.", "As the Fermi level rises through the gap, the defect's charge goes from +2 to +1, then 0. (+2/+1) lies 4.35 eV above the valence-band top and 0.85 eV below the conduction-band bottom. (+1/0) isn't settled: at a charge of 0, a further electron may well be held like the one before it, but this method can't show by how much. It isn't known whether the defect can turn negative.", "Counting from the valence-band top, the study from r²SCAN+rVV10's energies, in the same gap, has (+2/+1) at 3.53 eV; (+1/0) not settled. That study's energy at a charge of +1 isn't plain r²SCAN's, whose self-interaction tends to spread a carrier. The trapped electron's energy is taken from its orbital, as calculated in the same structure without that carrier. Not all of that study's levels are settled.", "At a charge of +2, it has 6 Br at 2.81 to 2.85 Å, where Rb had 6 Br at 3.40 to 3.46 Å. At a charge of +1, with one unpaired electron and 93% of the atoms' spin on one Ho, it has 6 Br at 2.86 to 2.99 Å, where Rb had 6 Br at 3.40 to 3.46 Å.", "With self-interaction taken out, the study in r²SCAN traps an electron 1.66 eV from the conduction-band bottom, at a charge of +1. Methods can differ by half an eV or more on such a carrier, even on one structure.", "HSE06 often makes so wide a gap too narrow, by a few tenths of an eV or, in the widest, by over 2 eV, so levels may lie further from one edge or both than is given, and one just inside the true gap may be missed."]}, "run_times": {"this_property": ["Our DFT code, r²SCAN single point, 2 runs (10 atoms): 9 s (24 k-points) and 19 s (108 k-points) on 4 vCPUs (Intel Xeon).", "Our DFT code, r²SCAN single point with band energies (10 atoms, 24 k-points, bands at 74 k-points): 11 s on 16 vCPUs (Intel Xeon).", "Our DFT code, r²SCAN single point with band energies, 2 runs (10 atoms): 12 s (24 k-points, bands at 5 k-points) and 12 s (54 k-points, bands at 4 k-points) on 4 vCPUs (Intel Xeon).", "Our DFT code, HSE06 single point (10 atoms, 24 k-points): 62 s on 16 vCPUs (Intel Xeon).", "Our DFT code, r²SCAN DFPT Γ-point phonons, permittivity and Born charges with their ground state (10 atoms, 24 k-points, further k-points of its own for the field's response): 27 s on 16 vCPUs (Intel Xeon).", "pydefect, finite-size charge corrections, 15 runs: 2 to 3 s each on 4 vCPUs, summing to 38 s.", "Its runs, timed or not, include those on the perfect crystal, and the semilocal search for the defect's structures."]}}